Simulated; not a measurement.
{"formula": "GaAlF6", "space_group": "R-3", "property": "band gap", "method": {"name": "HSE06, without phonons or spin–orbit coupling, but for the values that name the coupling", "program": "dft"}, "values": {"band_gap_eV": 8.93, "gap_type": "direct", "valence_top_at": "Γ", "conduction_bottom_at": "Γ", "least_direct_gap_eV": 8.93, "band_gap_with_spin_orbit_eV": 8.92}, "structure": {"cell": {"a": 4.903, "c": 12.792}, "sites": [["Ga", "3a", 0, 0, 0], ["Al", "3b", 0, 0, 0.5], ["F", "18f", 0.0082, 0.3986, 0.2481]], "relaxed_in": "r²SCAN", "starting_structure": "a calculated one from the Alexandria database"}, "ground_state": {"method": "r²SCAN", "program": "dft", "energy_above_hull_meV_per_atom": 4, "band_gap_eV": 7.41, "magnetic_order": "none"}, "notes_on_the_results": {"notes": ["The gap with spin–orbit coupling is HSE06's, less the 0.01 eV that the coupling takes from the gap in r²SCAN on this structure."], "on_the_method": {"known_error": "In our tests on 19 halides to which it gave over 6 eV, HSE06 was 2 eV narrower than the measured gap on average."}}, "run_times": {"this_property": ["HSE06 single point with band energies (8 atoms, 4×4×4 k-mesh, bands at 1 k-point): 9 s on 16 vCPUs (AMD EPYC).", "r²SCAN+SOC single point with band energies (8 atoms, 100 k-points, with a search for the band edges over many further k-points): 6 s on 16 vCPUs (AMD EPYC).", "Together these used 4.0 vCPU-minutes.", "Of these, the runs added for a study of the band edges with spin–orbit coupling (methods run: r²SCAN+SOC) used 96 vCPU-seconds.", "A calculation may also rest on runs that weren't added for it."]}}